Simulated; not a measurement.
{"formula": "Nb2Rh2InBi", "space_group": "I-42d", "property": "orbital make-up of the electronic states", "method": {"name": "r²SCAN, with Löwdin's projections of the states", "program": "our DFT code", "known_error": "In our tests on 61 crystals, our DFT code and VASP agreed within 0.05 eV on a centre and 1 point on a share nine times in ten, but another choice of orbitals often changes a share by 10 to 60% of itself, and typically moves a centre by 0.1 eV, or by 0.3 for an early metal's d and 0.7 for a metal's p."}, "notes": ["Our DFT code projects the states on free atoms' orbitals, made orthogonal by Löwdin's method, and our own script averages over energy, so counts and shares are approximate.", "A shell's centre is the mean energy of the middle 80% of its filled states, over all its element's atoms, and its marks are the means around their 10% and 90% points. Its count includes its share of the bonds, so a formally empty shell has one too.", "Energies are from the valence-band top, and states are counted down to −12 eV, or −17 for Nb 4d, In 5s, In 5p, Bi 6s and Bi 6p. A shell may have gaps between its marks, so its centre is a mean and needn't be a level. Weight in a distant band can pull a mark far out, and the centre too.", "The shares of the highest filled and the lowest empty state are means over any states that are degenerate with them. Those within 0.3 eV can differ, since a flatter band nearby can outweigh that state.", "The rest of the states lies in shells that aren't named, such as most elements' outer s, or in no orbital, as between the atoms. Most metals' empty p shells aren't projected on, so their neighbours' counts and shares take in part of that weight.", "These states are calculated without spin–orbit coupling, which would split Bi 6p and In 5p.", "The remaining notes are on the crystal's structure and ground state.", "Without spin–orbit coupling, the gap in r²SCAN of a compound of Pb, Bi or Po can be far wider than the real one, as it is in PbTe and Bi₂Te₃."], "values": {"filled_shells": {"Nb 4d": {"electrons_per_atom": 4.1, "centre_eV": -2.06, "lower_mark_eV": -4.8, "upper_mark_eV": -0.5}, "Rh 4d": {"electrons_per_atom": 8.3, "centre_eV": -2.99, "lower_mark_eV": -4.5, "upper_mark_eV": -1.6}, "In 5s": {"electrons_per_atom": 1.1, "centre_eV": -5.9, "lower_mark_eV": -7.0, "upper_mark_eV": -2.1}, "In 5p": {"electrons_per_atom": 2.3, "centre_eV": -2.17, "lower_mark_eV": -4.6, "upper_mark_eV": -0.4}, "Bi 6s": {"electrons_per_atom": 1.6, "centre_eV": -11.79, "lower_mark_eV": -12.1, "upper_mark_eV": -8.0}, "Bi 6p": {"electrons_per_atom": 3.4, "centre_eV": -3.55, "lower_mark_eV": -5.1, "upper_mark_eV": -0.9}}, "shares_within_0.3_eV_of_the_valence_band_top_percent": {"In 5p": 43, "Nb 4d": 32, "Rh 4d": 13, "Bi 6p": 8, "the rest": 5}, "shares_within_0.3_eV_of_the_conduction_band_bottom_percent": {"Nb 4d": 89, "Rh 4d": 4, "Bi 6p": 3, "In 5p": 2, "the rest": 2}, "shares_of_the_highest_filled_state_percent": {"In 5p": 55, "Rh 4d": 16, "Bi 6p": 12, "Nb 4d": 12, "the rest": 5}, "shares_of_the_lowest_empty_state_percent": {"Nb 4d": 97, "Rh 4d": 1, "the rest": 2}}, "structure": {"cell": {"a": 6.219, "c": 12.471}, "sites": [["Nb", "8c", 0, 0, 0.2448], ["Rh", "8d", 0.2491, 0.25, 0.125], ["In", "4a", 0, 0, 0], ["Bi", "4b", 0, 0, 0.5]], "relaxed_in": "r²SCAN", "starting_structure": "a calculated one from the Open Quantum Materials Database"}, "ground_state": {"method": "r²SCAN", "program": "our DFT code", "energy_above_hull_meV_per_atom": 13, "magnetic_order": "none"}, "run_times": {"this_property": ["Our DFT code, r²SCAN single point with density of states (12 atoms, 6×6×6 k-mesh, 10×10×10 k-mesh for the density of states): 37 s on 16 vCPUs (AMD EPYC)."]}}